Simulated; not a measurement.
{"formula": "Bi2TiO5", "space_group": "Cmc2_1", "property": "Seebeck coefficient against doping and temperature", "of": {"carriers": "electrons"}, "method": {"name": "Boltzmann equation at a constant relaxation time, on HSE06's bands with spin–orbit coupling, as our own script fitted them to its levels and r²SCAN's", "program": "The DFT code and BoltzTraP2 26.3.1"}, "notes": ["BoltzTraP2 interpolated the bands from 159 k-points that symmetry leaves distinct, and misses further points near the edges by about 1 meV.", "Each mass is that of one parabolic band with as many electrons and the same conductivity or Seebeck coefficient.", "The values without an axis are for grains of all orientations side by side.", "While one sign of carrier conducts, the coefficient depends on how the relaxation time changes with energy, and not on its length. The second set of values has scattering in proportion to the density of states, which in doped crystals missed measurements by more, nearly always falling short, and sometimes had the wrong sign.", "The highest power factor is sought among the dopings of 10¹⁷ to 10²¹ per cm³ that give the coefficient the carriers' own sign, and leave the Fermi level within 0.5 eV of the gap.", "Doping only moves the Fermi level in the static crystal's bands, which is crude at 10²¹ per cm³. Phonon drag and polarons are left out, and whether the crystal can be so doped or so heated isn't calculated.", "The remaining notes are on the crystal's structure and ground state.", "With spin–orbit coupling a gap in r²SCAN is usually too narrow, so it needn't be nearer the real one than the gap without."], "caution": "Some of these results are doubtful; see the notes after them.", "structure": {"cell": {"a": 15.939, "b": 5.596, "c": 5.562}, "sites": [["Bi", "8b", 0.1693, 0.2063, 0], ["Ti", "4a", 0, 0.3087, 0.4531], ["O", "4a", 0, 0.4205, 0.7658], ["O", "8b", 0.094, 0.1467, 0.3856], ["O", "8b", 0.2458, 0.0297, 0.7122]], "relaxed_in": "r²SCAN", "starting_structure": "a calculated one from the Materials Project"}, "values": {"net_doping_per_cm3": [1e+18, 1e+19, 1e+20, 1e+21], "seebeck_coefficient_microvolt_per_K": {"300 K": [-442, -250, -95, -17], "600 K": [-540, -344, -164, -39], "900 K": [-598, -400, -211, -66]}, "seebeck_coefficient_with_scattering_by_density_of_states_microvolt_per_K": {"300 K": [-384, -194, -50, 3], "600 K": [-475, -279, -103, 6], "900 K": [-530, -332, -146, -3]}, "seebeck_coefficient_by_axis_microvolt_per_K": {"a": {"300 K": [-432, -241, -86, -1], "600 K": [-522, -326, -142, -26], "900 K": [-572, -375, -184, -64]}, "b": {"300 K": [-446, -253, -98, -15], "600 K": [-544, -348, -167, -31], "900 K": [-599, -402, -211, -53]}, "c": {"300 K": [-442, -249, -95, -23], "600 K": [-542, -346, -167, -50], "900 K": [-604, -406, -219, -81]}}, "conductivity_over_relaxation_time_1e18_per_ohm_m_s": {"300 K": [0.042, 0.41, 3.7, 21], "600 K": [0.037, 0.36, 3.4, 19], "900 K": [0.031, 0.31, 2.9, 18]}, "conductivity_over_relaxation_time_by_axis_1e18_per_ohm_m_s": {"a": {"300 K": [0.019, 0.18, 1.5, 4.0], "600 K": [0.015, 0.15, 1.3, 4.2], "900 K": [0.011, 0.11, 1.0, 4.3]}, "b": {"300 K": [0.059, 0.58, 5.4, 32], "600 K": [0.053, 0.53, 5.0, 29], "900 K": [0.046, 0.46, 4.4, 26]}, "c": {"300 K": [0.047, 0.47, 4.2, 26], "600 K": [0.042, 0.41, 3.8, 25], "900 K": [0.036, 0.36, 3.4, 23]}}, "fermi_level_above_the_conduction_band_bottom_eV": {"300 K": [-0.07, 0.0, 0.1, 0.37], "600 K": [-0.2, -0.07, 0.08, 0.36], "900 K": [-0.35, -0.17, 0.03, 0.34]}, "conductivity_mass_in_electron_masses": {"300 K": [0.68, 0.69, 0.76, 1.4], "600 K": [0.77, 0.78, 0.84, 1.4], "900 K": [0.9, 0.9, 0.96, 1.6]}, "seebeck_mass_in_electron_masses": {"300 K": [0.67, 0.68, 0.73, 0.57], "600 K": [0.72, 0.72, 0.75, 0.65], "900 K": [0.75, 0.75, 0.76, 0.75]}, "highest_power_factor_over_relaxation_time_1e10_W_per_m_K2_s": {"300 K": 3.5, "600 K": 9.1, "900 K": 14}, "doping_at_that_power_factor_per_cm3": {"300 K": 5e+19, "600 K": 1e+20, "900 K": 2e+20}, "seebeck_coefficient_at_that_power_factor_microvolt_per_K": {"300 K": -129, "600 K": -146, "900 K": -160}, "gap_of_these_bands_eV": 3.61}, "ground_state": {"method": "r²SCAN", "program": "dft", "energy_above_hull_meV_per_atom": 14, "magnetic_order": "none"}, "notes_on_the_results": {"notes": ["The bands are r²SCAN's, corrected by a fit to HSE06's own levels at 38 k-points. Near the edges the fit misses a point that is left out of it by about 4 meV, on average.", "The bands have a gap of 3.61 eV, against a gap of 2.91 eV in r²SCAN with spin–orbit coupling.", "Within 0.3 eV of their bottom, the conduction bands have minima at a point near k = (0.17, 0, 0) (2 valleys, with one spin), at Γ (one valley, with one spin, 0.02 eV higher) and at the zone-boundary point k = (1, 0, 0) (one valley, with one spin, 0.17 eV higher). Here k is in the reciprocal axes of the conventional cell. Valleys with a barrier of under 15 meV between them count as one. Where the coupling parts the spins, a valley that is named for a point may lie beside it.", "The remaining notes are on the crystal's structure and ground state.", "Only estimates put some other structures of this formula higher, so one may still be lower. They rest partly on a stored DFT result in the DFT code's r²SCAN+rVV10, shifted by a fit to the scale of the DFT code's r²SCAN, and partly on a structure that a learned potential relaxed, and DFT didn't.", "Without spin–orbit coupling, a wide gap in r²SCAN of an oxide of Bi is typically within about 10% of the measured edge of absorption."], "on_the_method": {"known_error": "In our only tests with gaps over 1 eV in r²SCAN, on three oxides and TiCoSb, whose gaps reach 2.2 eV, it fell short of all 14 measured coefficients, typically by a third."}}, "run_times": {"this_property": ["r²SCAN+SOC single point with band energies, 6 runs (16 atoms, 36 k-points): from 16 s (bands at 11 k-points) to 73 s (bands at 80 k-points) on 16 vCPUs (AMD EPYC), summing to 3.5 min.", "Gaussian-process model of a hybrid's correction to the bands, 3 runs: 1 to 2 s each on 4 vCPUs (Intel Xeon), summing to 4 s.", "HSE06+SOC single point with band energies, 3 runs (16 atoms, 3×3×3 k-mesh, light settings): from 2.2 min (bands at 9 k-points) to 2.6 min (bands at 12 k-points) on 32 vCPUs (AMD EPYC), summing to 7.2 min.", "BoltzTraP2, band interpolation and Boltzmann transport (16 atoms, 20 bands, 159 irreducible k-points): 8 s on 4 vCPUs (AMD EPYC).", "BoltzTraP2, band interpolation and search for valleys (16 atoms, 20 bands, 159 irreducible k-points): 2 s on 4 vCPUs (Intel Xeon).", "Together these used 4.8 vCPU-hours."]}}